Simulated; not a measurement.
{"material": "amorphous La₀.₇Sc₀.₃O₁.₅ on InGaAs₂", "family": "amorphous insulators on silicon, germanium and other cubic channels", "design": {"channel": "InGaAs2", "host": "La", "guest": "Sc", "share": 0.3, "nitrogen": 0}, "what": "one periodic stack of amorphous La₀.₇Sc₀.₃O₁.₅ and InGaAs₂(001), with two interfaces", "formula": "Ga24In24La35Sc15As40O87", "method": "A stack is periodic, with two abrupt interfaces on InGaAs₂(001), and has no native oxide, interlayer, hydrogen or fixed charge. Both of the channel's faces end in Ga and In. The insulator has just enough extra anions to take the electrons of the faces' cut bonds. The channel is an unstrained, ordered cell of eight atoms, and not a random alloy. The insulator was melted and quenched between the faces by the learned potential PET-MAD, with every mass set to 25 u, under restraints that keep the channel whole, its back bonds free of anions, the anions apart and the film unpolarised. Then r²SCAN relaxed it for up to about eight steps at one k-point, with the channel's inner planes held, and lined up the two sides by the potentials at their atoms. The insulator's edges are medians over 6 cells of the glass alone, which PET-MAD quenched and r²SCAN relaxed. They are from PBE0 with 1/ε∞ of exact exchange, in one snapshot of PET-MAD's zero-point and 300 K vibrations. The channel's edges are HSE06's at r²SCAN's lattice, with the valence edge raised as spin–orbit coupling raises r²SCAN's. The code is our DFT code, but for the channel's lattice and spin–orbit shift and the glass's ε∞, which are VASP's.", "check_against_measurements": {"summary": "This method failed its check, against internal photoemission from one group on 12 channels and photoemission from seven groups on silicon. Between channels, a change in the insulator's conduction edge over the channel's valence edge was 0.68 eV off (root mean square), where 0.5 was allowed and predicting no change gives 0.70. A change of insulator was 0.69 eV off for electrons, against 0.64, and 0.87 for holes, against 0.92. Without silica, both were about twice as far off as predicting no change. Against internal photoemission, the conduction edges of insulators other than silica lay 0.5 eV too low on silicon, on average, and 0.5 eV too high on germanium. Barriers for holes were 0.7 eV too high on average, and Al₂O₃'s and HfO₂'s on silicon 0.9 to 2.3 eV too high. Nine of the alloy channels weren't compared, SiGe among them. The channel's gap, which the barrier for electrons subtracts, is unchecked, as are the density, the permittivity and the bonds.", "properties": {}}, "caveats": ["The potential feels no long-range field, and it sets where the ions near the interface end up, and so the interface's dipole. Melting eight pairs again in r²SCAN moved their mean barriers by up to 0.7 eV, and the standard errors leave that out.", "A stack has a gap if r²SCAN gives it over 0.3 eV at its one k-point. The others are averaged in, and the mean is unsound if they are the majority.", "By our own rule, a cell is partly crystallised if its cations' strongest Bragg peak is over half a perfect crystal's. Glassy ones have 0.15 to 0.4 of it, and some lie between.", "The hybrid's gaps of these glasses can miss those of real films by about 2 eV either way. Silica's is 9.9 eV against a measured 8.9 (Afanas'ev and Stesmans, 2000)."], "this_stack": {"electron_barrier_ev": 2.219, "hole_barrier_ev": 2.433, "r2scan_gap_at_one_k_point_ev": 1.431}, "mean_of_all_stacks": {"electron_barrier_ev": 2.641, "hole_barrier_ev": 2.011, "percent_with_a_gap": 100.0}, "partly_crystallised": false, "strongest_bragg_peak_of_the_cations": 0.351, "mean_atom_of_the_channel_faces": {"bonds_to_insulator_anions": 2.25, "bonds_to_insulator_cations": 0.188, "bonds_along_the_face": 0.0, "share_with_under_four_bonds": 0.0}, "largest_force_left_ev_angstrom": 0.136, "quench_ps": 13.8, "structure_from_learned_potential": {"lattice_angstrom": [[11.782, 0.0, 0.0], [0.0, 11.782, 0.0], [0.0, 0.0, 32.617]], "sites_fractional": [["Ga", 0.0289, 0.9931, 0.4546], ["In", 0.219, 0.2337, 0.4498], ["Ga", 0.9931, 0.5046, 0.4469], ["In", 0.2779, 0.7538, 0.4567], ["Ga", 0.4922, 0.989, 0.4539], ["In", 0.786, 0.2632, 0.4469], ["Ga", 0.4833, 0.5435, 0.4704], ["In", 0.7316, 0.7534, 0.4642], ["As", 0.1106, 0.3758, 0.4041], ["As", 0.3849, 0.1291, 0.41], ["As", 0.1277, 0.8637, 0.4076], ["As", 0.3909, 0.6206, 0.4068], ["As", 0.6189, 0.3784, 0.4112], ["As", 0.9006, 0.1119, 0.4086], ["As", 0.6179, 0.8755, 0.4087], ["As", 0.876, 0.6407, 0.4078], ["Ga", 0.999, 0.2476, 0.36], ["In", 0.2521, 0.0016, 0.3623], ["Ga", 0.9996, 0.7504, 0.3617], ["In", 0.2517, 0.4997, 0.3608], ["Ga", 0.5075, 0.2556, 0.3637], ["In", 0.7514, 0.0007, 0.3622], ["Ga", 0.5038, 0.7505, 0.3614], ["In", 0.7495, 0.5005, 0.363], ["As", 0.1151, 0.125, 0.3161], ["As", 0.385, 0.375, 0.3161], ["As", 0.1151, 0.625, 0.3161], ["As", 0.385, 0.875, 0.3161], ["As", 0.6151, 0.125, 0.3161], ["As", 0.885, 0.375, 0.3161], ["As", 0.6151, 0.625, 0.3161], ["As", 0.885, 0.875, 0.3161], ["Ga", 0.0, 0.0, 0.2709], ["In", 0.25, 0.25, 0.2709], ["Ga", 0.0, 0.5, 0.2709], ["In", 0.25, 0.75, 0.2709], ["Ga", 0.5, 0.0, 0.2709], ["In", 0.75, 0.25, 0.2709], ["Ga", 0.5, 0.5, 0.2709], ["In", 0.75, 0.75, 0.2709], ["As", 0.1151, 0.375, 0.2258], ["As", 0.385, 0.125, 0.2258], ["As", 0.1151, 0.875, 0.2258], ["As", 0.385, 0.625, 0.2258], ["As", 0.6151, 0.375, 0.2258], ["As", 0.885, 0.125, 0.2258], ["As", 0.6151, 0.875, 0.2258], ["As", 0.885, 0.625, 0.2258], ["Ga", 0.0, 0.25, 0.1806], ["In", 0.25, 0.0, 0.1806], ["Ga", 0.0, 0.75, 0.1806], ["In", 0.25, 0.5, 0.1806], ["Ga", 0.5, 0.25, 0.1806], ["In", 0.75, 0.0, 0.1806], ["Ga", 0.5, 0.75, 0.1806], ["In", 0.75, 0.5, 0.1806], ["As", 0.1151, 0.125, 0.1355], ["As", 0.385, 0.375, 0.1355], ["As", 0.1151, 0.625, 0.1355], ["As", 0.385, 0.875, 0.1355], ["As", 0.6151, 0.125, 0.1355], ["As", 0.885, 0.375, 0.1355], ["As", 0.6151, 0.625, 0.1355], ["As", 0.885, 0.875, 0.1355], ["Ga", 0.9995, 0.999, 0.0895], ["In", 0.2516, 0.2515, 0.0902], ["Ga", 0.9973, 0.5041, 0.0914], ["In", 0.2476, 0.7561, 0.0892], ["Ga", 0.4986, 0.9979, 0.0912], ["In", 0.7554, 0.2471, 0.0895], ["Ga", 0.4972, 0.5073, 0.0902], ["In", 0.7494, 0.7504, 0.0875], ["As", 0.1216, 0.3931, 0.0468], ["As", 0.3806, 0.1168, 0.0463], ["As", 0.1229, 0.8906, 0.0419], ["As", 0.3803, 0.6334, 0.0416], ["As", 0.627, 0.3913, 0.0473], ["As", 0.8913, 0.123, 0.041], ["As", 0.6123, 0.8809, 0.0421], ["As", 0.8874, 0.62, 0.04], ["Ga", 0.0191, 0.2618, 0.0036], ["In", 0.2211, 0.0506, 0.9904], ["Ga", 0.0166, 0.7468, 0.0016], ["In", 0.2227, 0.5375, 0.9959], ["Ga", 0.5137, 0.2472, 0.0142], ["In", 0.7191, 0.0322, 0.9975], ["Ga", 0.4848, 0.7689, 0.9963], ["In", 0.7885, 0.4594, 0.9938], ["La", 0.5464, 0.7717, 0.9008], ["La", 0.6374, 0.6371, 0.6744], ["O", 0.2808, 0.4671, 0.9405], ["O", 0.1958, 0.6108, 0.6523], ["O", 0.9548, 0.2032, 0.7507], ["Sc", 0.9052, 0.0674, 0.7921], ["La", 0.5734, 0.2147, 0.639], ["La", 0.3373, 0.8554, 0.8144], ["O", 0.6486, 0.8505, 0.5143], ["La", 0.8573, 0.9063, 0.9033], ["La", 0.5267, 0.1468, 0.9185], ["O", 0.0279, 0.9696, 0.7715], ["La", 0.7805, 0.7205, 0.5743], ["La", 0.1988, 0.7343, 0.591], ["O", 0.0892, 0.5793, 0.4848], ["O", 0.5365, 0.7963, 0.823], ["O", 0.1794, 0.4562, 0.8327], ["O", 0.3978, 0.8807, 0.4811], ["O", 0.3587, 0.6232, 0.7286], ["Sc", 0.1109, 0.1081, 0.8893], ["O", 0.3678, 0.6227, 0.5015], ["O", 0.1871, 0.7933, 0.5115], ["Sc", 0.16, 0.0687, 0.7965], ["La", 0.1084, 0.1754, 0.5486], ["La", 0.8271, 0.4125, 0.6307], ["O", 0.9584, 0.9109, 0.4957], ["O", 0.5656, 0.7037, 0.5775], ["O", 0.2264, 0.0172, 0.8503], ["La", 0.8218, 0.2242, 0.9206], ["O", 0.3855, 0.8575, 0.5668], ["Sc", 0.7144, 0.3382, 0.8354], ["La", 0.38, 0.1186, 0.728], ["O", 0.9593, 0.8223, 0.9568], ["Sc", 0.8627, 0.7952, 0.6721], ["Sc", 0.3298, 0.9483, 0.9119], ["O", 0.2287, 0.5383, 0.5686], ["O", 0.7915, 0.223, 0.6476], ["O", 0.1416, 0.2056, 0.9729], ["O", 0.1971, 0.0822, 0.6909], ["La", 0.5133, 0.4772, 0.9412], ["O", 0.7174, 0.0236, 0.9324], ["La", 0.6308, 0.9157, 0.7221], ["O", 0.7066, 0.7991, 0.6393], ["O", 0.7276, 0.2557, 0.5078], ["O", 0.5162, 0.4318, 0.5099], ["O", 0.1877, 0.2235, 0.6079], ["La", 0.6288, 0.9986, 0.8245], ["La", 0.9794, 0.7857, 0.8047], ["O", 0.8059, 0.9182, 0.5748], ["O", 0.6043, 0.5551, 0.7417], ["Sc", 0.8053, 0.0569, 0.6251], ["O", 0.746, 0.065, 0.7656], ["La", 0.5139, 0.5978, 0.8085], ["O", 0.6976, 0.0273, 0.6734], ["Sc", 0.2854, 0.2853, 0.9368], ["O", 0.0169, 0.7782, 0.8747], ["La", 0.3169, 0.3097, 0.8321], ["O", 0.3291, 0.657, 0.821], ["O", 0.2548, 0.8392, 0.653], ["Sc", 0.2854, 0.9435, 0.5284], ["O", 0.8317, 0.4514, 0.7003], ["O", 0.787, 0.3444, 0.7822], ["O", 0.9503, 0.0941, 0.9089], ["O", 0.6494, 0.0809, 0.5907], ["O", 0.1491, 0.9666, 0.5724], ["Sc", 0.1116, 0.8057, 0.9235], ["O", 0.1572, 0.7612, 0.7781], ["O", 0.0293, 0.1474, 0.8297], ["O", 0.4323, 0.3118, 0.9724], ["O", 0.9107, 0.5974, 0.8151], ["La", 0.4577, 0.4303, 0.7145], ["O", 0.068, 0.441, 0.7469], ["O", 0.7184, 0.4556, 0.9344], ["O", 0.6023, 0.6385, 0.4859], ["La", 0.0048, 0.3441, 0.8089], ["O", 0.8684, 0.6388, 0.6433], ["Sc", 0.9766, 0.9347, 0.5804], ["O", 0.9348, 0.1031, 0.5747], ["Sc", 0.2324, 0.5101, 0.5108], ["O", 0.9074, 0.3342, 0.9727], ["La", 0.1075, 0.2628, 0.7061], ["O", 0.8606, 0.3548, 0.8647], ["La", 0.1385, 0.8896, 0.7142], ["La", 0.8234, 0.5728, 0.8809], ["La", 0.0234, 0.565, 0.6863], ["La", 0.2176, 0.5679, 0.7724], ["O", 0.6278, 0.1811, 0.9814], ["La", 0.7314, 0.0464, 0.5257], ["La", 0.2428, 0.411, 0.6255], ["O", 0.55, 0.0784, 0.4946], ["O", 0.0517, 0.3957, 0.6513], ["Sc", 0.5053, 0.7649, 0.5242], ["O", 0.5058, 0.0062, 0.7705], ["O", 0.447, 0.0591, 0.6568], ["O", 0.2972, 0.3308, 0.6903], ["O", 0.8389, 0.9431, 0.8302], ["O", 0.3139, 0.1046, 0.5429], ["O", 0.1612, 0.9681, 0.9329], ["O", 0.4254, 0.8647, 0.9557], ["La", 0.7313, 0.4653, 0.5049], ["O", 0.5514, 0.2468, 0.7123], ["O", 0.2695, 0.972, 0.7618], ["La", 0.2688, 0.0479, 0.6261], ["O", 0.9371, 0.934, 0.6427], ["O", 0.6296, 0.4269, 0.6441], ["O", 0.2325, 0.2104, 0.7741], ["O", 0.4252, 0.3079, 0.8917], ["O", 0.456, 0.3116, 0.5896], ["O", 0.5553, 0.6648, 0.9621], ["La", 0.2602, 0.5925, 0.8829], ["La", 0.4509, 0.2377, 0.5229], ["O", 0.8935, 0.4025, 0.4705], ["O", 0.8474, 0.6754, 0.5064], ["Sc", 0.0123, 0.7469, 0.5066], ["O", 0.7344, 0.5081, 0.5723], ["O", 0.4363, 0.5617, 0.6489], ["O", 0.6817, 0.5059, 0.8358], ["O", 0.4021, 0.435, 0.7851], ["O", 0.2525, 0.3356, 0.5037], ["O", 0.7505, 0.7553, 0.7208], ["O", 0.0057, 0.7592, 0.5677], ["O", 0.7382, 0.7424, 0.89], ["O", 0.5025, 0.7911, 0.6784], ["O", 0.2706, 0.7914, 0.8912], ["Sc", 0.3505, 0.6924, 0.6749], ["La", 0.5485, 0.8988, 0.6175], ["O", 0.9927, 0.7529, 0.7102], ["La", 0.5279, 0.5006, 0.5869], ["O", 0.1876, 0.2566, 0.8866], ["La", 0.7633, 0.2268, 0.7229], ["O", 0.4762, 0.9764, 0.8778], ["O", 0.4605, 0.5887, 0.8853], ["O", 0.6631, 0.1895, 0.8618], ["La", 0.7902, 0.5394, 0.7614], ["O", 0.1294, 0.6707, 0.9662], ["O", 0.1284, 0.0979, 0.4791], ["O", 0.3376, 0.1081, 0.9386]]}, "structure_after_r2scan": {"lattice_angstrom": [[11.782, 0.0, 0.0], [0.0, 11.782, 0.0], [0.0, 0.0, 32.617]], "sites_fractional": [["Ga", 0.0183, 0.984, 0.4523], ["In", 0.2081, 0.2235, 0.4495], ["Ga", 0.986, 0.5005, 0.4459], ["In", 0.2676, 0.7475, 0.456], ["Ga", 0.4837, 0.9838, 0.4545], ["In", 0.7809, 0.2587, 0.4471], ["Ga", 0.4741, 0.5389, 0.4698], ["In", 0.7241, 0.7503, 0.4653], ["As", 0.1061, 0.3716, 0.4039], ["As", 0.3806, 0.1276, 0.4103], ["As", 0.1238, 0.8599, 0.4059], ["As", 0.3866, 0.6192, 0.4062], ["As", 0.6152, 0.3747, 0.411], ["As", 0.8964, 0.1111, 0.4073], ["As", 0.6128, 0.8722, 0.4094], ["As", 0.8725, 0.641, 0.4077], ["Ga", 0.996, 0.2457, 0.3595], ["In", 0.2501, 0.9995, 0.3625], ["Ga", 0.9967, 0.7476, 0.3611], ["In", 0.2487, 0.4964, 0.3612], ["Ga", 0.505, 0.2536, 0.3636], ["In", 0.7474, 0.997, 0.3625], ["Ga", 0.5014, 0.7486, 0.3616], ["In", 0.7472, 0.4983, 0.3636], ["As", 0.1151, 0.125, 0.3161], ["As", 0.385, 0.375, 0.3161], ["As", 0.1151, 0.625, 0.3161], ["As", 0.385, 0.875, 0.3161], ["As", 0.6151, 0.125, 0.3161], ["As", 0.885, 0.375, 0.3161], ["As", 0.6151, 0.625, 0.3161], ["As", 0.885, 0.875, 0.3161], ["Ga", 0.0, 0.0, 0.2709], ["In", 0.25, 0.25, 0.2709], ["Ga", 0.0, 0.5, 0.2709], ["In", 0.25, 0.75, 0.2709], ["Ga", 0.5, 0.0, 0.2709], ["In", 0.75, 0.25, 0.2709], ["Ga", 0.5, 0.5, 0.2709], ["In", 0.75, 0.75, 0.2709], ["As", 0.1151, 0.375, 0.2258], ["As", 0.385, 0.125, 0.2258], ["As", 0.1151, 0.875, 0.2258], ["As", 0.385, 0.625, 0.2258], ["As", 0.6151, 0.375, 0.2258], ["As", 0.885, 0.125, 0.2258], ["As", 0.6151, 0.875, 0.2258], ["As", 0.885, 0.625, 0.2258], ["Ga", 0.0, 0.25, 0.1806], ["In", 0.25, 0.0, 0.1806], ["Ga", 0.0, 0.75, 0.1806], ["In", 0.25, 0.5, 0.1806], ["Ga", 0.5, 0.25, 0.1806], ["In", 0.75, 0.0, 0.1806], ["Ga", 0.5, 0.75, 0.1806], ["In", 0.75, 0.5, 0.1806], ["As", 0.1151, 0.125, 0.1355], ["As", 0.385, 0.375, 0.1355], ["As", 0.1151, 0.625, 0.1355], ["As", 0.385, 0.875, 0.1355], ["As", 0.6151, 0.125, 0.1355], ["As", 0.885, 0.375, 0.1355], ["As", 0.6151, 0.625, 0.1355], ["As", 0.885, 0.875, 0.1355], ["Ga", 0.9987, 0.9988, 0.0895], ["In", 0.2524, 0.2501, 0.0899], ["Ga", 0.9968, 0.5036, 0.091], ["In", 0.2462, 0.7568, 0.0897], ["Ga", 0.4979, 0.9972, 0.0907], ["In", 0.7546, 0.247, 0.0896], ["Ga", 0.4967, 0.5068, 0.0903], ["In", 0.749, 0.7497, 0.0871], ["As", 0.1192, 0.3894, 0.0473], ["As", 0.3771, 0.1123, 0.0459], ["As", 0.12, 0.8878, 0.0425], ["As", 0.3752, 0.6287, 0.0434], ["As", 0.6235, 0.3884, 0.0476], ["As", 0.8866, 0.1192, 0.0416], ["As", 0.6074, 0.8752, 0.0419], ["As", 0.8832, 0.6149, 0.0401], ["Ga", 0.0137, 0.258, 0.0045], ["In", 0.2145, 0.0438, 0.99], ["Ga", 0.0136, 0.7423, 0.0029], ["In", 0.2196, 0.5323, 0.9965], ["Ga", 0.5105, 0.2434, 0.0143], ["In", 0.7137, 0.0279, 0.9982], ["Ga", 0.4756, 0.7609, 0.9967], ["In", 0.7827, 0.453, 0.9936], ["La", 0.5334, 0.7616, 0.9009], ["La", 0.6299, 0.6265, 0.6737], ["O", 0.2734, 0.4585, 0.9418], ["O", 0.1774, 0.6019, 0.6503], ["O", 0.9408, 0.1903, 0.7505], ["Sc", 0.8924, 0.0548, 0.7933], ["La", 0.5583, 0.2042, 0.639], ["La", 0.3244, 0.8456, 0.8144], ["O", 0.6372, 0.8439, 0.5153], ["La", 0.8478, 0.895, 0.9052], ["La", 0.519, 0.1373, 0.9188], ["O", 0.0138, 0.958, 0.7712], ["La", 0.7678, 0.7153, 0.5749], ["La", 0.1851, 0.7268, 0.5892], ["O", 0.0811, 0.5743, 0.4844], ["O", 0.524, 0.785, 0.8238], ["O", 0.1642, 0.4449, 0.8331], ["O", 0.3881, 0.8745, 0.4803], ["O", 0.3361, 0.6083, 0.7267], ["Sc", 0.1002, 0.0969, 0.8885], ["O", 0.3579, 0.6179, 0.5009], ["O", 0.1721, 0.7902, 0.5094], ["Sc", 0.1458, 0.0577, 0.7957], ["La", 0.0947, 0.1676, 0.5475], ["La", 0.8127, 0.3995, 0.63], ["O", 0.9382, 0.8982, 0.4898], ["O", 0.5528, 0.6953, 0.5779], ["O", 0.2145, 0.0075, 0.8495], ["La", 0.815, 0.2158, 0.9208], ["O", 0.3706, 0.8461, 0.5649], ["Sc", 0.7009, 0.326, 0.8349], ["La", 0.3656, 0.108, 0.7281], ["O", 0.955, 0.8173, 0.9587], ["Sc", 0.8471, 0.7912, 0.6734], ["Sc", 0.3212, 0.9395, 0.9126], ["O", 0.2182, 0.53, 0.5669], ["O", 0.7765, 0.2129, 0.6454], ["O", 0.137, 0.2005, 0.975], ["O", 0.1819, 0.0701, 0.6903], ["La", 0.5057, 0.4658, 0.9392], ["O", 0.7099, 0.0157, 0.9337], ["La", 0.6098, 0.9038, 0.7193], ["O", 0.6918, 0.8114, 0.6415], ["O", 0.7264, 0.2471, 0.5079], ["O", 0.5039, 0.4259, 0.5089], ["O", 0.1708, 0.2146, 0.6078], ["La", 0.6182, 0.9827, 0.824], ["La", 0.9668, 0.7755, 0.8056], ["O", 0.7991, 0.9101, 0.5748], ["O", 0.5876, 0.5458, 0.7401], ["Sc", 0.7869, 0.041, 0.6275], ["O", 0.7314, 0.0551, 0.7689], ["La", 0.499, 0.586, 0.8079], ["O", 0.6994, 0.0301, 0.6807], ["Sc", 0.2775, 0.276, 0.9372], ["O", 0.0059, 0.7674, 0.8761], ["La", 0.3013, 0.2987, 0.8322], ["O", 0.3148, 0.6469, 0.821], ["O", 0.2434, 0.8285, 0.6513], ["Sc", 0.2704, 0.9357, 0.5265], ["O", 0.8147, 0.459, 0.6973], ["O", 0.7721, 0.3339, 0.7812], ["O", 0.9413, 0.0841, 0.9103], ["O", 0.6347, 0.0618, 0.5937], ["O", 0.1382, 0.9571, 0.5721], ["Sc", 0.1039, 0.7975, 0.9241], ["O", 0.143, 0.7505, 0.7783], ["O", 0.0162, 0.1358, 0.8299], ["O", 0.4276, 0.3034, 0.9723], ["O", 0.8965, 0.5861, 0.8144], ["La", 0.4415, 0.4192, 0.7137], ["O", 0.0495, 0.4309, 0.7455], ["O", 0.712, 0.4481, 0.9348], ["O", 0.5932, 0.6332, 0.4856], ["La", 0.9888, 0.3325, 0.8069], ["O", 0.8474, 0.6412, 0.6423], ["Sc", 0.9668, 0.9285, 0.5827], ["O", 0.9245, 0.0935, 0.5722], ["Sc", 0.2242, 0.5023, 0.5094], ["O", 0.9014, 0.3288, 0.9736], ["La", 0.0909, 0.2507, 0.7039], ["O", 0.8468, 0.3442, 0.8639], ["La", 0.1255, 0.8773, 0.714], ["La", 0.8095, 0.5618, 0.8797], ["La", 0.005, 0.5573, 0.6854], ["La", 0.2001, 0.5563, 0.7726], ["O", 0.6253, 0.1771, 0.9819], ["La", 0.7228, 0.0396, 0.5273], ["La", 0.2265, 0.4056, 0.6252], ["O", 0.5402, 0.0727, 0.4955], ["O", 0.0322, 0.3874, 0.6503], ["Sc", 0.4933, 0.7568, 0.5233], ["O", 0.4913, 0.9903, 0.77], ["O", 0.4354, 0.0434, 0.6584], ["O", 0.2796, 0.3195, 0.6894], ["O", 0.8289, 0.9308, 0.8317], ["O", 0.2994, 0.0965, 0.5417], ["O", 0.1527, 0.961, 0.933], ["O", 0.415, 0.8583, 0.9574], ["La", 0.7231, 0.4614, 0.5048], ["O", 0.5334, 0.2346, 0.7124], ["O", 0.255, 0.9608, 0.7617], ["La", 0.2546, 0.0399, 0.6256], ["O", 0.9261, 0.9285, 0.6443], ["O", 0.6139, 0.4142, 0.6438], ["O", 0.2167, 0.2002, 0.7742], ["O", 0.4132, 0.2972, 0.8916], ["O", 0.445, 0.2994, 0.5886], ["O", 0.5396, 0.653, 0.9626], ["La", 0.2502, 0.582, 0.8831], ["La", 0.4345, 0.2305, 0.5219], ["O", 0.8851, 0.3999, 0.4695], ["O", 0.8346, 0.6648, 0.5071], ["Sc", 0.9989, 0.7397, 0.5054], ["O", 0.7216, 0.4993, 0.5723], ["O", 0.4145, 0.5429, 0.6475], ["O", 0.6659, 0.4931, 0.836], ["O", 0.3884, 0.4236, 0.7852], ["O", 0.2403, 0.3275, 0.5028], ["O", 0.7335, 0.7453, 0.721], ["O", 0.9932, 0.7545, 0.5667], ["O", 0.7255, 0.7339, 0.8922], ["O", 0.4867, 0.7714, 0.6775], ["O", 0.2622, 0.7824, 0.892], ["Sc", 0.3344, 0.6765, 0.6732], ["La", 0.5225, 0.8828, 0.6162], ["O", 0.9767, 0.7435, 0.711], ["La", 0.5146, 0.4894, 0.5866], ["O", 0.1772, 0.2447, 0.8881], ["La", 0.7468, 0.2062, 0.7229], ["O", 0.4666, 0.9672, 0.879], ["O", 0.4497, 0.5782, 0.8845], ["O", 0.6511, 0.1797, 0.8628], ["La", 0.7746, 0.5287, 0.7612], ["O", 0.1262, 0.6661, 0.9683], ["O", 0.1186, 0.086, 0.4782], ["O", 0.3294, 0.0991, 0.9395]]}, "definitions": "The barrier for holes is the channel's valence edge less the insulator's, and that for electrons is the insulator's conduction edge less the channel's. By our own rule, the glass's valence edge passes over one filled level for every 20 anions, which in oxides usually puts it 0.2 to 0.7 eV under the highest, and with nitrogen can put it further. Its conduction edge passes over up to as many empty levels that are spread over fewer than ten atoms.", "run_times": ["r²SCAN and HSE06 on the channel's crystal in our DFT code (8 atoms): 279 s on 16 vCPUs (AMD EPYC).", "melt, quench and vibrations of the glass with PET-MAD, 6 runs (100 atoms): 1,691 to 1,967 s each on 4 vCPUs (AMD EPYC).", "r²SCAN relaxation of the glass in our DFT code, 6 runs (100 atoms): 163 to 811 s each on 16 vCPUs (AMD EPYC, Intel Xeon).", "levels of the glass in our DFT code, once with HSE06 and twice with dielectric-dependent PBE0, 6 runs (100 atoms): 260 to 1,423 s each on 16 vCPUs (AMD EPYC, Intel Xeon).", "melt and quench of the insulator on the channel with PET-MAD, 10 runs (225 atoms): 645 to 1,132 s each on 16 vCPUs (AMD EPYC, Intel Xeon).", "r²SCAN relaxation of the stack in our DFT code, 10 runs (225 atoms): 244 to 1,208 s each on 16 vCPUs (AMD EPYC, Intel Xeon)."]}